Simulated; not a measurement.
{"what": "The passage of one In atom through monolayer 1H-MoS₂ with a vacancy of one Mo and all its six S neighbours.", "series": ["Metals through monolayer 1H-MoS₂ with a vacancy of one Mo and all its six S neighbours (the metal changes)", "In through openings in monolayer 1H-MoS₂ (the opening changes)"], "method": "Plane-wave PAW DFT in our DFT code, with a smooth cutoff about 450 eV, Gaussian smearing of 0.01 eV, a dipole correction and a search for lower electronic states at each minimum and top. Structures, and every value that names no other method, are from r²SCAN+rVV10 on Γ alone, at its own lattice constant. The values of HSE06+rVV10, rev-vdW-DF2, RPBE are single points at those structures, and not their own minima or saddles. HSE06's rVV10 has our DFT code's own fitted damping. RPBE has no dispersion. Each value under energies includes the change that r²SCAN+rVV10 gave on a Γ-centred 3×3 k-mesh. The periodic cell is neutral, with one guest, and the sheet free-standing, with no substrate, metal film or field. Energies are static, with no zero-point or thermal terms, and with collinear spin and no spin–orbit coupling.", "search": "The learned potential PET-MAD-S 1.6 proposed the structures: it dropped the atom on up to ten spots of each face (or of one, where they're alike) and put it at 16 random places in the sheet, all within 3.8 Å of the defect's middle. The minima and tops given here were then relaxed in r²SCAN+rVV10, with every atom free and the cell fixed, the tops by a climbing elastic band. The atom was also dropped into the widest channel in r²SCAN+rVV10 itself. The path is the lowest over all those hops, which may be joined through copies by symmetry. Hops that looked far lower than the highest weren't climbed. No path was tried on which the atom stays behind in place of one of the sheet's, so a lower route may exist.", "lab_check": "The barriers are unchecked, as we found no measured one for a metal's passage through a known opening. Against related measurements, mostly on supported sheets or bulk crystals, r²SCAN+rVV10 missed two of our marks. Taking a top under the free atom's energy plus 0.3 eV as passable, it gave 4 of 5 reported outcomes (3 of them inferred with DFT's help), but not the only one that was blocked, Au at bilayer silica. For K on graphene it gave a binding 46% (0.46 eV) stronger, and a height just over 7% lower, than those on graphite, against marks of 25% and 7%. It met our marks on 6 bond lengths in graphene's holes (1.2% off on average; 4 are EXAFS fits of N-doped carbon powders) and on adatoms' sites and magnetism (5 of 6 right, but not Co's site).", "known_errors": "The search can miss a lower path or minimum. A second one, with other random starts and twice the effort, moved 5 of 58 random cases' barriers by over 0.1 eV: one down by 0.4 eV (53%), and four up by 8 to 14%. Another learned potential led DFT to a barrier over 0.1 eV lower in 2 of 27 (by 4 to 5%), and to such a deeper minimum in 1 of 28 (by 7% of its binding). Cells about twice as large moved 10 barriers by 0.05 eV on average (1.5% of their mean, but 45% of the smallest), and their binding energies by up to 7%, though the cases that depend most on the k-mesh weren't among them. In 4 cases VASP, on the same structures, differed by up to 0.02 eV in the barrier (at most 8%) and up to 0.13 eV in the binding energy (29% of that one).", "definitions": "A minimum counts if the guest has pulled none of the sheet's atoms from its place and lies within 4.6 Å of the defect's axis, or else only where no other was found. A landing is the lowest such one that an atom dropped from that side relaxed into, which can lie within the sheet, or at which the proposed paths stopped at over 2.1 Å from the middle on that side, if the way from there has the same top. A barrier is the path's top over that landing, so it leaves out the energy to get away again afterwards. The binding energy is the free atom's and the empty sheet's, less that of the deepest minimum that counts, which needn't lie on the path. A height is over the sheet's middle plane, as that lies about the atom. The solid metal is tetragonal In.", "empty_sheet": {"cell": "Mo26S48", "unstrained_lattice_constant_A": 3.172, "faces_are_alike": true, "widest_straight_channel_radius_to_the_nuclei_A": 3.09, "cell_moment_muB": {"r²SCAN+rVV10": 6.0, "HSE06+rVV10": 6.0, "rev-vdW-DF2": 6.0, "RPBE": 6.0}, "highest_filled_and_lowest_empty_level_from_the_upper_vacuum_eV": {"r²SCAN+rVV10": [-5.71, -5.42], "HSE06+rVV10": [-6.04, -5.33]}, "about": "This is the lowest form that was found from starts near the plain cut. One whose atoms have hopped to other sites could be lower.", "largest_move_as_the_opening_relaxed_A": 0.31}, "free_atom_moment_muB": {"r²SCAN+rVV10": 1.0, "HSE06+rVV10": 1.0, "rev-vdW-DF2": 1.0, "RPBE": 1.0}, "outcome": "From above the atom relaxes as far as it does from below, so no barrier was found on the way in. What holds it back is the depth of its minimum. In r²SCAN+rVV10 the opening holds the atom 4.9 eV more tightly than the perfect sheet does, so getting away costs more than passing.", "energies": {"barrier_from_above_eV": {"r²SCAN+rVV10": 0.0}, "binding_energy_eV": {"r²SCAN+rVV10": 6.34, "HSE06+rVV10": 6.57, "rev-vdW-DF2": 6.09, "RPBE": 5.3}, "deepest_minimum_over_the_solid_metal_eV": {"r²SCAN+rVV10": -3.69}, "deepest_minimum_over_an_adatom_on_the_perfect_sheet_eV": {"r²SCAN+rVV10": -4.94, "HSE06+rVV10": -5.08, "rev-vdW-DF2": -4.82, "RPBE": -4.63}}, "agreement": {"binding_energy": "The 4 functionals span 1.27 eV (20% of r²SCAN+rVV10's value), and agree on the sign."}, "landing_from_above": {"height_A": -0.0, "nearest_neighbours_A": {"Mo": [3.01, 3.01, 3.02, 3.02, 3.03, 3.03]}, "guest_hirshfeld_moment_muB": 0.03, "guest_bader_charge_e": -0.02, "largest_move_of_a_sheet_atom_A": 0.18, "cell_moment_muB": {"r²SCAN+rVV10": 1.0, "HSE06+rVV10": 1.0, "rev-vdW-DF2": 1.0, "RPBE": 1.0}, "highest_filled_and_lowest_empty_level_from_the_upper_vacuum_eV": {"r²SCAN+rVV10": [-5.87, -5.48], "HSE06+rVV10": [-6.19, -5.34]}}, "structures": {"about": "Cartesian positions in Å, from r²SCAN+rVV10, of the guest and of 24 of the sheet's atoms about its way.", "cell": [[14.276, 8.242, 0.0], [-14.276, 8.242, 0.0], [0.0, 0.0, 17.0]], "empty": ["Mo 3.09 -0.19 0.00", "S 4.68 -0.92 1.57", "S 4.68 -0.92 -1.57", "S -2.93 1.67 1.52", "S -2.93 1.67 -1.52", "Mo -1.41 2.75 0.00", "S -1.55 4.52 1.56", "S -1.55 4.52 -1.56", "Mo 1.41 2.75 0.00", "S 2.93 1.67 1.52", "S 2.93 1.67 -1.52", "S 1.55 4.52 1.56", "S 1.55 4.52 -1.56", "Mo -1.73 -2.60 0.00", "S 0.00 -3.36 1.51", "S 0.00 -3.36 -1.51", "Mo 1.73 -2.60 0.00", "S 3.16 -3.60 1.57", "S 3.16 -3.60 -1.57", "S -3.16 -3.60 1.57", "S -3.16 -3.60 -1.57", "S -4.68 -0.92 1.57", "S -4.68 -0.92 -1.56", "Mo -3.09 -0.19 0.00"], "landing_from_above": ["In 0.01 -0.01 0.00", "Mo 3.02 -0.05 0.00", "S 4.63 -0.88 1.55", "S 4.63 -0.88 -1.54", "S -3.00 1.73 1.55", "S -3.00 1.73 -1.55", "Mo -1.44 2.65 0.00", "S -1.55 4.45 1.55", "S -1.55 4.45 -1.55", "Mo 1.46 2.65 0.00", "S 3.03 1.75 1.55", "S 3.03 1.75 -1.55", "S 1.55 4.46 1.55", "S 1.55 4.46 -1.55", "Mo -1.57 -2.59 0.00", "S 0.00 -3.50 1.55", "S 0.00 -3.50 -1.55", "Mo 1.55 -2.59 0.00", "S 3.07 -3.57 1.54", "S 3.07 -3.57 -1.54", "S -3.08 -3.57 1.55", "S -3.08 -3.57 -1.55", "S -4.63 -0.88 1.55", "S -4.63 -0.88 -1.55", "Mo -3.01 -0.08 0.00"]}, "run_times": ["relaxation with r²SCAN+rVV10 in our DFT code (3 atoms): 6 s on 8 vCPUs (AMD EPYC).", "starting structures, relaxed by the learned potential PET-MAD-S 1.6 (74 atoms): 49 s on 4 vCPUs (AMD EPYC).", "r²SCAN+rVV10 relaxations in our DFT code, with searches for lower electronic states, 22 runs (74 to 75 atoms): 299 to 1,547 s each on 16 vCPUs (AMD EPYC, Intel Xeon).", "a search for resting places and paths, by the learned potential PET-MAD-S 1.6 (75 atoms): 106 s on 8 vCPUs (Intel Xeon).", "single points in our DFT code, with searches for lower electronic states, by r²SCAN+rVV10, rev-vdW-DF2, RPBE, 3 runs (1 to 75 atoms): 237 to 1,151 s each on 16 vCPUs (AMD EPYC).", "HSE06+rVV10 single point in our DFT code, started from r²SCAN+rVV10's, with searches for lower electronic states, 2 runs (74 to 75 atoms): 75 to 161 s each on one H200.", "HSE06+rVV10 single point in our DFT code, started from r²SCAN+rVV10's, with searches for lower electronic states (1 atoms): 30 s on one H100.", "r²SCAN+rVV10 relaxation of the solid metal in our DFT code (1 atoms): 17 s on 8 vCPUs (AMD EPYC)."]}